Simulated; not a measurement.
{"formula": "CaV4O8", "space_group": "Cm", "property": "surface energy and work function", "of": {"face": "(0 1 0)", "termination": "CaV4O8, with CaV4O8 at 1.52 Å beneath it as cut"}, "method": {"name": "r²SCAN on a slab", "program": "dft", "known_error": "In our r²SCAN tests on four faces of Fe and Ni, work functions were 0.25 to 1.0 eV too low, and Fe's mean surface energy matched measurement; other magnets' are untested."}, "notes": ["The slab was started in the crystal's magnetic order, and no other was tried at the face.", "The surface stress is rough: in our test on one face of a metal, it went from 0.8 to 1.9 N/m with the mesh and the thickness.", "The moments are sizes, for each element's outermost atoms, however deep those lie. Each is within a sphere whose radius is about 0.4 of its atom's shortest bond, so a change in that bond at the face changes the value by that alone.", "The cut breaks 17.5 V–O (1.90 to 2.12 Å) and 6.6 Ca–O (2.36 to 2.64 Å) bonds per nm², for the two new faces together.", "The slab's atoms weren't shaken in DFT, so any distortion that orders the orbitals at the face may have been missed. In our tests with a U on six faces whose ions have a choice of orbitals, shaking lowered two surface energies, by 12 and 23%.", "The slab is bare and stoichiometric. A learned potential (PET-OMat) chose its cut and starting positions, from which r²SCAN relaxed it, with its middle held. A reconstruction may have been missed, and no other thickness was tried.", "The remaining notes are on the crystal's structure and ground state.", "Without a U, r²SCAN can turn an insulating oxide or halide with moments into a metal.", "r²SCAN can give a metal moments that are too large, or that the real one lacks, and can choose the wrong order."], "caution": "Some of these results are doubtful; see the notes after them.", "values": {"surface_energy_J_per_m2": 1.32, "work_function_eV": 4.62, "tensile_surface_stress_averaged_over_directions_N_per_m": -0.3, "outer_atoms_move_out_from_slab_middle_A": {"V": {"least": -0.27, "greatest": -0.14}, "O": {"least": -0.09, "greatest": 1.01}, "Ca": 0.3}, "moment_within_spheres_of_topmost_atoms_μB": {"V": 0.66}, "their_moment_within_spheres_in_the_crystal_μB": {"V": {"least": 0.9, "greatest": 1.45}}}, "structure": {"cell": {"a": 12.927, "b": 3.037, "c": 9.463, "beta": 131.8}, "sites": [["Ca", "2a", 0, 0, 0], ["V", "2a", 0.105, 0, 0.7518], ["V", "2a", 0.2918, 0, 0.4044], ["V", "2a", 0.604, 0, 0.4292], ["V", "2a", 0.7874, 0, 0.0745], ["O", "2a", 0.2399, 0, 0.5442], ["O", "2a", 0.3128, 0, 0.9546], ["O", "2a", 0.2695, 0, 0.1913], ["O", "2a", 0.6149, 0, 0.6265], ["O", "2a", 0.5813, 0, 0.8765], ["O", "2a", 0.6385, 0, 0.2539], ["O", "2a", 0.908, 0, 0.531], ["O", "2a", 0.9825, 0, 0.2862]], "relaxed_in": "r²SCAN", "starting_structure": "a calculated one from the Materials Project", "slab": {"atoms": 91, "thickness_A": 10.6, "surface_cell": {"a": 9.46, "b": 9.67, "gamma": 85.0}}}, "ground_state": {"method": "r²SCAN", "program": "dft", "energy_above_hull_meV_per_atom": 83, "magnetic_order": "ferromagnetic", "kind_of_order_is_decided_in_this_method": false}, "notes_on_the_results": {"notes": ["Relaxing moves O atoms by up to 1.8 Å, so the values are of a face that has rearranged, and may no longer end as it was cut.", "In r²SCAN+U (U = 1 eV on V) the crystal has a gap of 0.37 eV. Here it's relaxed and cut without the U, which our slabs keep only for closed shells, or for magnets with a clear gap. The slab's d or f electrons may still have settled in other orbitals than the crystal's, which isn't checked directly.", "The remaining notes are on the crystal's structure and ground state.", "The crystal's relaxation moved far from the starting structure.", "The magnetic order is undecided, since the lowest states are too close to rank with confidence."]}, "run_times": {"this_property": ["The learned potential PET-OMat, first guess at the structure, which DFT may not use (13 atoms): 12 s on 4 vCPUs (AMD EPYC).", "The learned potential PET-OMat, screening and relaxations of candidate slabs, 3 runs (at most 96 atoms): from 2.3 min (1 face) to 6.3 min (13 faces) on 16 vCPUs (AMD EPYC), summing to 12 min.", "r²SCAN relaxation in a fixed cell, 4 runs (spin-polarised, cell with vacuum): from 2.4 min (26 atoms, 72 k-points, 7 steps) to 16 min (78 atoms, 24 k-points, 10 steps) on 16 vCPUs, summing to 32 min.", "r²SCAN single point, 8 runs (spin-polarised): from 1.8 min (13 atoms, 1,548 k-points) to 12 min (78 atoms, 54 k-points, cell with vacuum) on 16 vCPUs, summing to 39 min.", "Together these used 22 vCPU-hours.", "These runs were for 4 cuts of its faces together."]}}